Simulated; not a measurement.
{"formula": "NbIrCuGa", "space_group": "F-43m", "property": "spin–orbit splittings at the band edges", "method": {"name": "r²SCAN with spin–orbit coupling", "program": "dft", "known_error": "In our tests on 11 semiconductors with no atom heavier than tellurium, r²SCAN's split-off energies were typically 5% under the measured ones (in Carrier and Wei, arXiv:cond-mat/0403409), while its gaps are usually too narrow, and its spin splittings have had only one test against measurement (Sakano et al., arXiv:1205.3005)."}, "notes": ["The bands, and so the gap, were made self-consistent with spin–orbit coupling, with no atom moved.", "The remaining notes are on the crystal's structure and ground state.", "In an intermetallic compound, boride, carbide or silicide of a transition metal, the gap in r²SCAN can be too wide as well as too narrow."], "caution": "Some of these results are doubtful; see the notes after them.", "values": {"r²SCAN_gap_without_the_coupling_eV": 0.34, "r²SCAN_gap_with_the_coupling_eV": 0.32, "valence_top_at": "L", "conduction_bottom_at": "X", "valence_spin_splitting_meV": 0, "valence_spin_splitting_coefficient_α_eV_Å": 0.09, "conduction_spin_splitting_meV": 0, "conduction_spin_splitting_coefficient_α_eV_Å": "under 0.05"}, "structure": {"cell": {"a": 6.161}, "sites": [["Nb", "4a", 0, 0, 0], ["Ir", "4c", 0.25, 0.25, 0.25], ["Cu", "4d", 0.75, 0.75, 0.75], ["Ga", "4b", 0.5, 0.5, 0.5]], "relaxed_in": "r²SCAN", "starting_structure": "a calculated one from the Open Quantum Materials Database"}, "ground_state": {"method": "r²SCAN", "program": "dft", "energy_above_hull_meV_per_atom": 85, "magnetic_order": "none"}, "notes_on_the_results": {"notes": ["r²SCAN's gap with the coupling, 0.32 eV, is well under HSE06's with spin–orbit coupling, 0.76, which can make the spin splittings many times too large.", "Without the coupling, neither edge is a threefold level that lies clear of the other bands, so no split-off energy is given.", "Spins at the valence edge: the band's two branches lie within 1 meV of each other. Near L they part by 2αk, with a linear coefficient α of 0.09 eV Å along [1 1 1] and next to nothing across it. The two branches carry next to no spin.", "Spins at the conduction edge: the band's two branches lie within 1 meV of each other. Near X they have no splitting that is linear in k, or one with a coefficient under 0.05 eV Å. The fit gives about 0.033, which is too small to be resolved here."]}, "run_times": {"this_property": ["r²SCAN+SOC single point with band energies (4 atoms, 6×6×6 k-mesh, with a search for the band edges over many further k-points): 15 s on 4 vCPUs (Intel Xeon)."]}}